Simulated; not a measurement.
{"formula": "Zn2Mn2Nb2O9", "space_group": "P-3c1", "property": "effective masses", "method": {"name": "r²SCAN+U without spin–orbit coupling or phonons, as the bare bands' conductivity masses, averaged over each edge's carriers at 300 K", "program": "The DFT code and BoltzTraP2 26.3.1"}, "notes": ["A carrier's mass is the harmonic mean over directions.", "The distance to the next band is the least at one k-point, among the states within 0.1 eV of the edge.", "The moments are held in their order, which a real crystal may have lost at 300 K. Another order, even of nearly the same energy, can halve or double a heavy mass.", "These masses can depend strongly on the U, and with the same U two codes differed by a quarter in one of our tests. Real carriers in such a crystal may hop as small polarons, which are left out.", "The remaining notes are on the crystal's structure and ground state.", "In our tests on oxides of divalent Mn or Ni, the gap in r²SCAN with a U was mostly too narrow, by up to 1.8 eV.", "r²SCAN+U can choose the wrong magnetic order, or give one to a crystal that really has none."], "caution": "Some of these results are doubtful; see the notes after them.", "structure": {"cell": {"a": 5.235, "c": 14.379}, "sites": [["Zn", "4d", "1/3", "2/3", 0.2051], ["Mn", "4d", "1/3", "2/3", 0.4856], ["Nb", "4c", 0, 0, 0.1417], ["O", "6f", 0.2871, 0, 0.25], ["O", "12g", 0.0261, 0.3382, 0.5864]], "relaxed_in": "r²SCAN+U (U = 1.7 eV on Mn)", "starting_structure": "a calculated one from the Materials Project"}, "values": {"electron_mass_mₑ": 0.68, "electron_masses_by_direction_mₑ": {"in the ab plane": 0.57, "along c": 1.1}, "electron_density_of_states_mass_mₑ": 0.68, "effective_density_of_conduction_states_at_300_K_per_cm3": 1.4e+19, "conduction_bottom_at": "Γ", "distance_to_the_next_conduction_band_of_its_spin_eV": 0.15, "hole_mass_mₑ": 3.9, "hole_masses_by_direction_mₑ": {"in the ab plane": 3.8, "along c": 3.9}, "hole_density_of_states_mass_mₑ": 5.0, "effective_density_of_valence_states_at_300_K_per_cm3": 2.8e+20, "valence_top_at": "K", "distance_to_the_next_valence_band_of_its_spin_eV": 0.0}, "ground_state": {"method": "r²SCAN+U", "program": "dft", "energy_above_hull_meV_per_atom": 21, "magnetic_order": "antiferromagnetic"}, "notes_on_the_results": {"on_the_method": {"known_error": "We have no test on magnets or on bands as narrow as its holes', whose masses depend strongly on the functional and the U, and whose real carriers often hop as small polarons."}}, "run_times": {"this_property": ["r²SCAN+U single point with band energies, 5 runs (30 atoms, 144 k-points, spin-polarised): from 39 s (bands at 25 k-points) to 4.7 min (bands at 320 k-points) on 16 vCPUs (AMD EPYC), summing to 12 min.", "BoltzTraP2, band interpolation and Boltzmann transport (30 atoms, 12 bands, 195 irreducible k-points): 7 s on 4 vCPUs (Intel Xeon).", "Together these used 3.2 vCPU-hours."]}}